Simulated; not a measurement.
{"formula": "PdRhIrO6", "space_group": "P-31c", "property": "Bader charges", "method": {"name": "r²SCAN, with Bader's analysis of the density", "program": "our DFT code", "known_error": "In our tests on over 100 crystals, our DFT code's and VASP's mean charges of an element differed by 0.01 e in the median, and by about 0.3 e at most, in perchlorates, where our DFT code's match a calculation with all the electrons."}, "notes": ["A Bader charge is not an oxidation state: in a salt it's usually smaller, and in an alloy it also counts how the atoms share the space.", "Our own script averages the atoms' charges, and gives any maximum of the density on a bond between two like atoms of a non-metal or metalloid to those atoms.", "Electrons between the atoms, as in an electride, count as an atom's unless the density has a maximum there.", "The values leave out spin–orbit coupling.", "The remaining notes are on the crystal's structure and ground state.", "Without a U, r²SCAN can turn an insulating oxide or halide with moments into a metal.", "The magnetic orders were compared without spin–orbit coupling, which is strong on Rh and Ir, and can change which is lowest.", "r²SCAN can give a metal moments that are too large, or that the real one lacks, and can choose the wrong order."], "values": {"mean_charges_e": {"Pd": 1.39, "Rh": 1.63, "Ir": 2.04, "O": -0.84}, "mean_basin_volumes_Å3": {"Pd": 12.5, "Rh": 10.6, "Ir": 11.0, "O": 10.3}}, "structure": {"cell": {"a": 5.067, "c": 8.633}, "sites": [["Pd", "2b", 0, 0, 0], ["Rh", "2c", "1/3", "2/3", 0.25], ["Ir", "2d", "2/3", "1/3", 0.25], ["O", "12i", 0.0036, 0.3563, 0.6248]], "relaxed_in": "r²SCAN", "starting_structure": "a calculated one from the Alexandria database"}, "ground_state": {"method": "r²SCAN", "program": "our DFT code", "energy_above_hull_meV_per_atom": 110, "magnetic_order": "ferromagnetic"}, "notes_on_the_results": {"notes": ["The remaining notes are on the crystal's structure and ground state.", "The Pd, Rh and Ir ions lie on a symmetry axis and, by a rough count from the net moment, may have their d level partly filled, and no run started from a Jahn–Teller distortion that alternates from ion to ion. So r²SCAN could have missed a gap that needs such a distortion, or an order of the orbitals or charges.", "Spin–orbit coupling takes the ground state's density of states at the Fermi level from 0.24 to 0.37 per eV per atom."]}, "run_times": {"this_property": ["Our DFT code, r²SCAN single point with Bader charges (18 atoms, 600 k-points, spin-polarised): 70 s on 16 vCPUs (Intel Xeon)."]}}